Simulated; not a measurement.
{"formula": "LaIrPF", "space_group": "P4/nmm", "property": "orbital make-up of the electronic states", "method": {"name": "r²SCAN, with Löwdin's projections of the states", "program": "our DFT code", "known_error": "In our tests on 61 crystals, our DFT code and VASP agreed within 0.05 eV on a centre and 1 point on a share nine times in ten, but another choice of orbitals often changes a share by 10 to 60% of itself, and typically moves a centre by 0.1 eV, or by 0.3 for an early metal's d and 0.7 for a metal's p."}, "notes": ["Our DFT code projects the states on free atoms' orbitals, made orthogonal by Löwdin's method, and our own script averages over energy, so counts and shares are approximate.", "A shell's centre is the mean energy of the middle 80% of its filled states, over all its element's atoms, and its marks are the means around their 10% and 90% points. Its count includes its share of the bonds, so a formally empty shell has one too.", "What a shell has below the lowest energy that is counted, as in the 2s bands of N, O and F, is left out, so its count can be short.", "Energies are from the Fermi level, and states are counted down to −12 eV. A shell may have gaps between its marks, so its centre is a mean and needn't be a level. Weight in a distant band can pull a mark far out, and the centre too.", "Densities of states are of both spins, and are converged to about 5%, except beside narrow peaks and in dips. Those at the Fermi level are averaged over about 0.1 eV, so beside a steep edge they take in its tail.", "The rest of the states lies in shells that aren't named, such as most elements' outer s, or in no orbital, as between the atoms. Most metals' empty p shells aren't projected on, so their neighbours' counts and shares take in part of that weight.", "The d shell of La is wide enough to take in part of the neighbours' states, so its weight in the filled states and at the Fermi level can be too high.", "The f shell of La is empty in the free atom, so its count is mixed in from other states, and its weight in the filled states and at the Fermi level depends much on the projection.", "These states are calculated without spin–orbit coupling, which would split Ir 5d."], "caution": "The crystal's structure or ground state is in some doubt; see the notes after the results.", "values": {"filled_shells": {"La 5d": {"electrons_per_atom": 1.6, "centre_eV": -3.74, "lower_mark_eV": -7.9, "upper_mark_eV": -0.5}, "La 4f": {"electrons_per_atom": 0.2, "centre_eV": -2.7, "lower_mark_eV": -7.4, "upper_mark_eV": -0.3}, "Ir 5d": {"electrons_per_atom": 7.7, "centre_eV": -4.13, "lower_mark_eV": -6.8, "upper_mark_eV": -1.8}, "P 3p": {"electrons_per_atom": 3.4, "centre_eV": -5.13, "lower_mark_eV": -7.4, "upper_mark_eV": -1.6}, "F 2p": {"electrons_per_atom": 5.5, "centre_eV": -7.42, "lower_mark_eV": -8.1, "upper_mark_eV": -6.6}}, "states_at_the_fermi_level_per_eV_per_atom": 0.084, "mean_states_per_eV_per_atom_in_ranges_from_the_fermi_level": {"−1.5 to 0 eV": 0.3, "−0.3 to 0 eV": 0.12, "0 to 0.3 eV": 0.22, "0 to 1.5 eV": 0.37}, "shares_at_the_fermi_level_percent": {"La 5d": 40, "Ir 5d": 26, "P 3p": 20, "La 4f": 8, "F 2p": 1, "the rest": 5}, "states_at_the_fermi_level_per_eV_per_atom_of_its_element": {"La 5d": 0.13, "La 4f": 0.027, "Ir 5d": 0.088, "P 3p": 0.066, "F 2p": 0.005}}, "structure": {"origin_choice": 2, "cell": {"a": 3.949, "c": 8.708}, "sites": [["La", "2c", 0.25, 0.25, 0.3098], ["Ir", "2a", 0.75, 0.25, 0], ["P", "2c", 0.25, 0.25, 0.8458], ["F", "2b", 0.75, 0.25, 0.5]], "relaxed_in": "r²SCAN", "starting_structure": "a calculated one from the Alexandria database"}, "ground_state": {"method": "r²SCAN", "program": "our DFT code", "energy_above_hull_meV_per_atom": 32, "magnetic_order": "none"}, "notes_on_the_results": {"notes": ["Within 1.5 eV of the Fermi level the density of states, per eV and atom and averaged over about 0.1 eV, is highest (0.73) at +0.90 eV. It stays above half of that from +0.23 to +0.97 eV. Within 1.5 eV of the Fermi level it is lowest (0.043) at +1.15 eV.", "The remaining notes are on the crystal's structure and ground state.", "The ground state's bands, in r²SCAN, touch or overlap only slightly, and that functional can close a real gap."]}, "run_times": {"this_property": ["Our DFT code, r²SCAN single point with density of states (8 atoms, 324 k-points, 2,312-point k-mesh for the density of states): 10 s on 16 vCPUs (AMD EPYC)."]}}